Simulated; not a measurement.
{"formula": "Nb2OsPtSn2", "space_group": "I-42d", "property": "relaxed structure and formation energy", "method": {"name": "r²SCAN", "program": "dft", "known_error": "On alloys and other crystals with few anions or none in our tests, it missed measured formation enthalpies by 0.05 eV per atom and volumes by 1.5% on average. Its competing phases and elements may have used any of our builds. Put on one zero, their energies agreed within 0.13 meV per atom in nine of ten, but about one magnetic run in fifty ended in another state."}, "notes": ["A learned potential took the relaxation's first steps, and DFT finished it. No distortion of lower symmetry was looked for, except any that an order of spins or orbitals brings, so the crystal may be unstable against one.", "The values with spin–orbit coupling rest on a further run, with no atom moved. All the others leave it out.", "The hull is built from a list of measured and predicted phases of these elements, in the same method. Most of those were relaxed by a learned potential and then loosely by DFT, which in a few left the potential's cell as it was.", "In our tests the cohesive energies of 22 transition metals missed by 0.4 eV per atom on average, and a compound carries its elements' errors in proportion.", "The formation energy is relative to bcc Nb, hcp Os, fcc Pt and grey Sn.", "Our list of phases has no other structure of this formula, so none was compared.", "In an intermetallic compound, boride, carbide or silicide of a transition metal, the gap in r²SCAN can be too wide as well as too narrow."], "caution": "Some of these results are doubtful; see the notes after them.", "values": {"formation_energy_eV_per_atom": -0.489, "energy_above_hull_meV_per_atom": 0, "cohesive_energy_eV_per_atom": 6.02, "band_gap_eV": 0.67, "gap_is_direct": false, "least_direct_gap_eV": 0.81, "density_g_per_cm3": 11.11, "volume_Å3_per_atom": 20.14, "magnetic_order": "none", "formation_energy_with_spin_orbit_eV_per_atom": -0.484, "band_gap_with_spin_orbit_eV": 0.64, "least_direct_gap_with_spin_orbit_eV": 0.81, "dimensions_of_bonding": 3, "is_polar": false, "nearest_neighbours_Å": {"Nb–Os": 2.66, "Pt–Sn": 2.7}, "neighbours": {"Nb": "2 Os at 2.66 Å, 2 Pt at 2.73 Å and 6 Sn at 3.06 to 3.18 Å", "Os": "4 Nb at 2.66 Å and 4 Sn at 2.70 Å", "Pt": "4 Sn at 2.70 Å and 4 Nb at 2.73 Å", "Sn": "2 Pt at 2.70 Å, 2 Os at 2.70 Å and 6 Nb at 3.06 to 3.18 Å"}, "lowest_mixture_of_other_formulas": [{"formula": "Nb4Pt5Sn5", "space_group": "I-4", "share_of_atoms": 0.467, "formation_energy_eV_per_atom": -0.611, "structure_is_from": "OQMD"}, {"formula": "Nb3Os2", "space_group": "Cmm2", "share_of_atoms": 0.309, "formation_energy_eV_per_atom": -0.296, "structure_is_from": "the Materials Project"}, {"formula": "Sn", "share_of_atoms": 0.167}, {"formula": "NbOs3", "space_group": "C2/m", "share_of_atoms": 0.057, "formation_energy_eV_per_atom": -0.147, "structure_is_from": "our own calculations"}], "energy_above_that_mixture_meV_per_atom": -104}, "structure": {"cell": {"a": 6.234, "c": 12.439}, "sites": [["Nb", "8d", 0.2405, 0.25, 0.125], ["Os", "4a", 0, 0, 0], ["Pt", "4b", 0, 0, 0.5], ["Sn", "8d", 0.7499, 0.25, 0.125]], "relaxed_in": "r²SCAN", "before_relaxation": {"source": "a calculated one from the Open Quantum Materials Database", "space_group": "I-42d", "cell": {"a": 6.256, "c": 12.466}, "sites": [["Nb", "8d", 0.2409, 0.25, 0.125], ["Os", "4a", 0, 0, 0], ["Pt", "4b", 0, 0, 0.5], ["Sn", "8d", 0.751, 0.25, 0.125]]}}, "notes_on_the_results": {"notes": ["With a gap as narrow as this crystal's, r²SCAN can put the wrong valley lowest, as it does in Ge.", "The relaxed crystal is itself among the listed phases, one from OQMD.", "No moments survive from a start with parallel spins.", "The band gap is indirect, from the zone-boundary point k = (0.5, 0.5, 0) to the zone-boundary point k = (0, 0, 1). The least direct gap lies at Γ. Here k is in the reciprocal axes of the conventional cell."]}, "run_times": {"relaxation_and_ground_state": ["The learned potential PET-MAD, first guess at the structure, which DFT may not use (12 atoms): 11 s on 4 vCPUs (AMD EPYC).", "r²SCAN single point, 4 runs (12 atoms): from 12 s (75 k-points) to 46 s (6×6×6 k-mesh) on 4 vCPUs (Intel Xeon), summing to 97 s.", "r²SCAN relaxation (12 atoms, 75 k-points, 5 steps): 54 s on 4 vCPUs (Intel Xeon).", "r²SCAN single point with band energies, 2 runs (12 atoms, 5×5×5 k-mesh): 39 s (bands at 10 k-points) and 73 s (bands at 62 k-points) on 4 vCPUs (Intel Xeon).", "r²SCAN+SOC single point with band energies (12 atoms, 75 k-points, bands at 8 k-points): 26 s on 16 vCPUs (Intel Xeon).", "Together these used 25 vCPU-minutes."]}}